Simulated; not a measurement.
{"formula": "MoO3", "space_group": "Pna2_1", "property": "point defect", "of": {"defect": "Nb on Mo's site"}, "method": {"name": "r²SCAN supercell at one k-point, searched from several starting structures in PBEsol, relaxed in VASP, given its energies by single points in our DFT code, corrected for its size, and set against HSE06's band edges", "program": "VASP 6.6.1 for the supercells' structures, with our DFT code for their energies, our DFT code for the band edges and the permittivity, our DFT code for the search for higher spins, and pydefect 0.10.1 for the correction", "known_error": "Twenty-four acceptors' levels were 0.26 eV from measured ones on average, and mostly too deep; formation energies were 0.5 eV off for Schottky and Frenkel pairs, nearly all in halides, and a like calculation of neutral oxygen vacancies was 0.8 eV off. All those tests but the oxygen vacancies' had VASP's energies for the supercells, and not our DFT code's. For those energies the cells weren't relaxed again in our DFT code, which would usually change the energies only slightly."}, "notes": ["Charges from +3 to −1 were calculated, in a supercell of 64 atoms whose images lie 10.6 Å apart. There, at one mean-value k-point, away from Γ, VASP relaxed 14 defect structures with PBEsol, and then, with r²SCAN, the best at each charge that the defect held. A relaxation stops, often at its first step in the second functional, once it is predicted to gain under 4 meV more in the first or 8 meV in the second, and that gain is counted. One that runs out of steps may have up to 50 meV left. The size correction (after Kumagai and Oba) uses a static permittivity of 10 to 125 by axis.", "Where Nb has a partly filled d or f shell, its levels are less sure, since r²SCAN misplaces such a shell.", "The remaining notes are on the crystal's structure and ground state.", "The gap in r²SCAN is typically 20 to 30% too narrow, by our tests."], "caution": "Some of these results are doubtful; see the notes after them.", "values": {"host_band_gap_eV": 3.08, "stable_charges": null, "transition_levels": [{"charges": "+3/+2", "above_valence_band_eV": 0.95, "below_conduction_band_eV": 2.13}, {"charges": "+2/+1", "above_valence_band_eV": null, "below_conduction_band_eV": null}, {"charges": "+1/-1", "above_valence_band_eV": null, "below_conduction_band_eV": null}], "formation_energy_with_fermi_level_at_valence_band_top_eV": {"+3": -2.05, "+2": -1.1, "+1": null, "0": 2.11, "-1": 2.98}, "formation_energy_with_fermi_level_in_mid_gap_eV": null, "growth_for_these_energies": {"favours_the_defect": "most", "chemical_potentials_from_elements_at_0_K_eV": {"Nb": -7.4, "Mo": -4.98}, "in_equilibrium_with": ["O₂ gas at 1000 K and 1 bar", "solid Nb₁₂MoO₃₃ (structure by analogy)"]}, "unpaired_electrons": {"+3": 2, "+2": 1, "+1": 0, "-1": 0}}, "structure": {"cell": {"a": 5.587, "b": 5.423, "c": 7.164}, "sites": [["Mo", "4a", 0.0834, 0.006, 0], ["O", "4a", 0.0083, 0.9309, 0.2479], ["O", "4a", 0.1987, 0.2867, 0.4594], ["O", "4a", 0.2512, 0.7711, 0.5362]], "relaxed_in": "r²SCAN", "starting_structure": "a calculated one from the Alexandria database"}, "ground_state": {"method": "r²SCAN", "program": "our DFT code", "energy_above_hull_meV_per_atom": 0, "magnetic_order": "none"}, "notes_on_the_results": {"notes": ["Aligned by the mean electrostatic potential, HSE06's valence-band top lies 0.65 eV below r²SCAN's, and its conduction-band bottom 0.24 eV above r²SCAN's, whose gap is 2.19 eV with the supercell's settings. Unless it is said below, a deep level stays put while those edges move, so its depth changes by that edge's shift.", "The formation energies and levels are from single points in our DFT code with r²SCAN, at the same k-point, on the structures that VASP relaxed: the perfect cell's and the defect's at charges of +3, +2, +1, 0 and −1. The elements' energies are our DFT code's too, as the chemical potentials are. The structures, the spins, the orbitals that decide which states count and the relaxation that follows a capture are VASP's. So are r²SCAN's own gap and band edges above.", "At a charge of −1, it has 4 O at 1.83 to 2.01 Å, where Mo had 4 O at 1.73 to 1.91 Å. At a charge of +2, with one unpaired electron and 89% of the atoms' spin on two O, it has 6 O at 1.87 to 2.21 Å, where Mo had 4 O at 1.73 to 1.91 Å, and lies 0.7 Å off the site, and one O atom has moved 1.2 Å off its site. At a charge of +3, with two unpaired electrons and 92% of the atoms' spin on two O, it has 4 O at 1.82 to 1.93 Å, where Mo had 4 O at 1.73 to 1.91 Å (of which 2 O are now 2.37 to 3.01 Å away), and lies 1.0 Å off the site, and 2 O atoms have moved 1.1 to 1.3 Å off their sites.", "Where a closed shell's last filled and first empty orbitals lay close in energy and were at least partly localised, our DFT code relaxed it in r²SCAN both without spin and as a triplet. For the charge of +3, where they lay 0.06 eV apart, the triplet was then relaxed in VASP too, and there it lies 0.76 eV lower than the closed shell, and so takes its place. No state with opposed spins and no net moment was sought.", "The following capture's numbers are only for information, and aren't settled, since its level may in truth be shallow. At a charge of 0 the defect can capture an electron from the conduction-band bottom, which frees 2.22 eV. The atoms then move, by 2.7 amu^½ Å in mass-weighted distance, and give 1.25 eV to phonons, so the emission peaks at 0.97 eV. Of that relaxation, 0.31 eV is the correction for the cell's size, mostly for the ions' polarisation beyond it. The motion and its forces are only those within the cell. By the forces that set off that motion, the phonons' mean energy is 62 meV, and so the Huang–Rhys factor is 20. That makes the band 0.65 eV wide at half its height in the cold, and 0.72 eV at 300 K. The two states' parabolas cross 0.19 eV up, which is the classical barrier to capture without light. Any error in HSE06's gap passes into these energies. This capture is at the level (0/−1), 0.86 eV above the valence-band top and 2.22 eV below the conduction-band bottom. That isn't among the levels above, since the state at a charge of 0 misses being stable by 0.50 eV where it comes nearest. In that state, with one unpaired electron and 58% of the atoms' spin on one O, it has 5 O at 1.79 to 2.10 Å, where Mo had 5 O at 1.73 to 2.24 Å.", "The closed shell at a charge of +1 came out unstable beside a stable open one, from whose structure it wasn't started. So a lower form or spin of it may have been missed, and its energy and levels aren't settled. That charge may be the lowest in mid-gap, so the energy there isn't settled.", "These numbers aren't settled, and are only for information. The charges that came out stable are +3, +2 and −1. With the Fermi level at the valence-band top, the formation energy came out at 0.65 eV at a charge of +1. Counted from the valence-band top, the runs put the level (+2/−1) at 1.36 eV. In mid-gap the formation energy came out at 1.44 eV.", "O₂ is taken as no richer than at 1000 K and 1 bar, and all else is at 0 K. With the Fermi level less than 0.68 eV above the valence-band top, or less than 0.10 eV below the conduction-band bottom, its energy is below zero, so it would form until it had pushed the Fermi level back.", "Its structure at a charge of +1 isn't described here, and may differ by bonds that are broken or made. Each charge's spin was chosen in PBEsol, unless a triplet was run as above, and at a k-point that splits degenerate levels, so a higher one may be the true one. Only the nearest neighbours are listed, so longer bonds may be left out. In such a compound of Mo, HSE06's gap may be too wide as well as too narrow, and the levels' depths err with it. The edges' error also passes into the formation energies of charged states, and of those with a shallow or localised carrier."]}, "run_times": {"this_property": ["Our DFT code, r²SCAN single point, 7 runs: from 8 s (16 atoms, 48 k-points) to 86 s (64 atoms, 1 k-point, spin-polarised) on 4 vCPUs, summing to 4.8 min.", "Our DFT code, HSE06 single point with band energies (16 atoms, 54 k-points, bands at 3 k-points): 83 s on 16 vCPUs (AMD EPYC).", "Our DFT code, r²SCAN single point with band energies (16 atoms, 96 k-points, bands at 4 k-points): 16 s on 4 vCPUs (AMD EPYC).", "Our DFT code, r²SCAN DFPT Γ-point phonons, permittivity and Born charges with their ground state (16 atoms, 72 k-points, further k-points of its own for the field's response): 51 s on 16 vCPUs (AMD EPYC).", "Our DFT code, r²SCAN DFPT Γ-point phonons with their ground state (16 atoms, 280 k-points): 91 s on 16 vCPUs (AMD EPYC).", "pydefect, finite-size charge corrections, 19 runs: 2 to 4 s each on 4 vCPUs, summing to 51 s.", "Our DFT code, r²SCAN relaxation of a supercell's atoms, to compare its spins, 2 runs (64 atoms, 1 k-point): 2.4 min (6 steps) and 17 min (spin-polarised, 17 steps) on 4 vCPUs (Intel Xeon).", "Its runs, timed or not, include those on the perfect crystal, and any on an element, but not those behind its hull of competing phases."]}}